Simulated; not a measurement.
{"formula": "KCuF3", "space_group": "I4/mcm", "property": "relaxed structure and ground state", "method": {"name": "PBE", "program": "dft", "in_general": "The crystal is relaxed with density functional theory in a plane-wave PAW code, using PBE, a GGA functional, with spin. DFT starts from a learned potential's guess (PET-MAD or PET-OMat) where that lies near the starting structure, and from the starting structure too where the guess goes far. A few collinear magnetic orders are tried wherever a moment survives, and the relaxation keeps the starting symmetry unless such an order lowers it. All this is at 0 K, for perfectly ordered crystals, without zero-point energy, spin–orbit coupling, a Hubbard U or long-range dispersion forces."}, "structure": {"cell": {"a": 5.993, "c": 7.918}, "sites": [["K", "4a", 0, 0, 0.25], ["Cu", "4d", 0, 0.5, 0], ["F", "4b", 0, 0.5, 0.25], ["F", "8h", 0.2249, 0.7249, 0]], "relaxed_in": "PBE", "starting_structure": "a measured one from the Crystallography Open Database", "before_relaxation": {"space_group": "I4/mcm", "cell": {"a": 5.86, "c": 7.853}, "sites": [["K", "4a", 0, 0, 0.25], ["Cu", "4d", 0, 0.5, 0], ["F", "4b", 0, 0.5, 0.25], ["F", "8h", 0.223, 0.723, 0]]}}, "values": {"volume_Å3_per_atom": 14.22, "density_g_per_cm3": 3.73, "formation_energy_eV_per_atom": -2.093, "band_gap_eV": 0.48, "least_direct_gap_eV": 0.5, "magnetic_order": "antiferromagnetic", "net_spin_moment_μB_per_formula_unit": 0.0, "largest_atomic_spin_moment_μB": 0.6}, "measured": ["Measured at an unlisted temperature: a = 5.860 Å and c = 7.853 Å (Physics and Chemistry of Minerals 23, 141, 1996; COD 9006349). The relaxed volume is 5.5% larger. In the measured cell, the relaxed fractional coordinates put every atom within 0.02 Å of its measured place."], "notes_on_the_results": {"notes": ["Relaxed KCuF₃: space group I4/mcm, 10 atoms in the primitive cell, 14.22 Å³ per atom, 3.73 g/cm³", "Neighbours: K has 12 F (8 at 2.91 and 4 at 3.00 Å) [KF₁₂ cuboctahedron]. Cu has 6 F (2 at 1.91, 2 at 1.98 and 2 at 2.33 Å) [CuF₆ octahedron, uneven bonds]. F1 has 2 Cu at 1.98 Å (180° apart) and 4 K at 3.00 Å. F2 has 2 Cu at 1.91 and 2.33 Å (180° apart) and 4 K at 2.91 Å. The shortest K–Cu distance is 3.59 Å, K–K 3.96 Å and Cu–Cu 3.96 Å.", "Formation energy: −2.093 eV per atom, from bcc K (space group Im-3m), fcc Cu (space group Fm-3m) and F₂ molecules.", "Magnetism: antiferromagnetic, with no net moment. Spins are opposed in all of the Cu–Cu pairs at 3.96 Å and in none at 4.24 Å. The spins form alternating (001) layers, 4.0 Å apart. The pairs that F bridges at over 140° are Cu–F–Cu at 3.96 Å (180°), all opposed; and Cu–F–Cu at 4.24 Å (180°), all parallel. The moments within atomic spheres, whose radii are about 0.4 of each atom's shortest bond and so grow with it, are Cu ±0.60, F2 ±0.06 μB.", "This is the lowest state found from 16 collinear starts. On one structure close to the final one, rougher runs with fewer k-points give the states these energies in meV per Cu, by the share of Cu–Cu pairs that are opposed: this order (all at 3.96 Å and none at 4.24 Å), −86; all at 3.96 Å and half at 4.24 Å, −72; all at 3.96 Å and all at 4.24 Å, −60; none at 3.96 Å and half at 4.24 Å, −13.1; parallel, 0. With each relaxed and with the full k-points, this state lies 70 meV per Cu below the state without moments. The list leaves out further states, from −11.7 up. In the list, the states at −13.1 and 0 are metals.", "Band gap (PBE): 0.48 eV, indirect. The least direct gap is 0.50 eV. That is in the zone of the magnetic cell, which is twice as large as the crystal's primitive cell and folds its bands."]}, "run_times": {"this_calculation": ["PBE single point, 20 runs: from 4 s (10 atoms, 5×5×5 k-mesh, light settings) to 16 s (20 atoms, 64 k-points, spin-polarised, light settings) on 4 vCPUs, summing to 3.0 min.", "PBE relaxation, 10 runs: from 6 s to 20 s (both of those: 10 atoms, 7×7×7 k-mesh, spin-polarised, 7 steps) on 16 vCPUs, summing to 91 s.", "PBE single point with band energies, 2 runs (20 atoms, 150 k-points, spin-polarised): 6 s (bands at 13 k-points) and 16 s (bands at 67 k-points) on 16 vCPUs (AMD EPYC).", "Together these used 42 vCPU-minutes."]}}